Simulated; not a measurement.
{"formula": "Rb2HgCl4", "space_group": "P2_1/m", "property": "orbital make-up of the electronic states", "method": {"name": "r²SCAN+rVV10, with Löwdin's projections of the states", "program": "our DFT code", "known_error": "In our tests on 61 crystals, our DFT code and VASP agreed within 0.05 eV on a centre and 1 point on a share nine times in ten, but another choice of orbitals often changes a share by 10 to 60% of itself, and typically moves a centre by 0.1 eV, or by 0.3 for an early metal's d and 0.7 for a metal's p."}, "notes": ["Our DFT code projects the states on free atoms' orbitals, made orthogonal by Löwdin's method, and our own script averages over energy, so counts and shares are approximate.", "A shell's centre is the mean energy of the middle 80% of its filled states, over all its element's atoms, and its marks are the means around their 10% and 90% points. Its count includes its share of the bonds, so a formally empty shell has one too.", "Energies are from the valence-band top, and states are counted down to −17 eV. A shell may have gaps between its marks, so its centre is a mean and needn't be a level. Weight in a distant band can pull a mark far out, and the centre too.", "The shares of the highest filled and the lowest empty state are means over any states that are degenerate with them. Those within 0.3 eV can differ, since a flatter band nearby can outweigh that state.", "These states are calculated without spin–orbit coupling, which would split Hg 5d and Rb 4p.", "The remaining notes are on the crystal's structure and ground state.", "The gap of a halide in r²SCAN+rVV10 is typically 25 to 35% too narrow, by our tests."], "caution": "Some of these results are doubtful; see the notes after them.", "values": {"filled_shells": {"Rb 4p": {"electrons_per_atom": 6.0, "centre_eV": -8.83, "lower_mark_eV": -8.9, "upper_mark_eV": -8.8}, "Hg 5d": {"electrons_per_atom": 10.0, "centre_eV": -5.29, "lower_mark_eV": -5.5, "upper_mark_eV": -3.2}, "Cl 3p": {"electrons_per_atom": 5.7, "centre_eV": -1.23, "lower_mark_eV": -3.2, "upper_mark_eV": -0.5}}, "shares_within_0.3_eV_of_the_valence_band_top_percent": {"Cl 3p": 91, "Hg 5d": 8, "the rest": 2}, "shares_within_0.3_eV_of_the_conduction_band_bottom_percent": {"Cl 3p": 29, "the rest": 71}, "shares_of_the_highest_filled_state_percent": {"Cl 3p": 92, "Hg 5d": 7, "the rest": 1}, "shares_of_the_lowest_empty_state_percent": {"Cl 3p": 25, "the rest": 75}}, "structure": {"cell": {"a": 7.32, "b": 7.103, "c": 9.1, "beta": 109.12}, "sites": [["Rb", "2e", 0.2132, 0.25, 0.0541], ["Rb", "2e", 0.2639, 0.25, 0.5671], ["Hg", "2e", 0.7642, 0.25, 0.2014], ["Cl", "2e", 0.5756, 0.25, 0.3819], ["Cl", "2e", 0.5837, 0.25, 0.9165], ["Cl", "4f", -0.0115, 0.0113, 0.7363]], "relaxed_in": "r²SCAN+rVV10", "starting_structure": "a calculated one from the Open Quantum Materials Database"}, "ground_state": {"method": "r²SCAN+rVV10", "program": "our DFT code", "energy_above_hull_meV_per_atom": 37, "magnetic_order": "none"}, "notes_on_the_results": {"notes": ["The highest energy at which Rb 4p holds most of the states is −8.73 eV, and the next band begins 3.25 eV above that.", "The rest of the states lies in shells that aren't named, such as most elements' outer s, or in no orbital, as between the atoms. At the conduction-band bottom it is so large that the named shells are a poor description. Most metals' empty p shells aren't projected on, so their neighbours' counts and shares take in part of that weight.", "The remaining notes are on the crystal's structure and ground state.", "Another structure of this formula, one built by analogy with a form of K₂HgCl₄, in space group Pbam, lies 12 meV per atom below the crystal."]}, "run_times": {"this_property": ["Our DFT code, r²SCAN+rVV10 single point with density of states (14 atoms, 48 k-points, 448-point k-mesh for the density of states): 42 s on 16 vCPUs (Intel Xeon)."]}}